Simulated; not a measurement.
{"formula": "AlP", "crystal": "AlP", "space_group": "F-43m", "property": "how much a point defect lowers the lattice thermal conductivity", "of": {"defect": "B on P's site", "site": "4c (0.25, 0.25, 0.25)", "charge": 0, "unpaired_electrons": 2, "guest's_distance_from_that_site_in_r²SCAN_Å": 0.03, "masses_amu": {"B": 10.8, "P": 31.0}, "1e20_per_cm3_as_percent_of_the_atoms": 0.2}, "series": ["Defects on P's site in AlP, at a charge of 0, as scatterers of heat", "B on P's site in AlP, at each charge, as a scatterer of heat", "B on P's site in different crystals, at a charge of 0, as a scatterer of heat"], "method": {"programs": "VASP 6.6.1 for the forces, phono3py 4.13 for three-phonon scattering and the Boltzmann equation, FourPhonon 1.3 for four-phonon scattering, and our own scripts for the sum over the three lowest branches, isotope scattering (by Tamura's formula), relaxations, force constants and T-matrix", "steps": ["The defect's spin and starting structure were taken from a separate search of ours in VASP, among several structures. By that search's energies in r²SCAN, set against HSE06's band edges, this is its stable charge for Fermi levels from 0.12 to 0.78 eV above the valence-band top, in a gap of 2.28 eV.", "It was relaxed in r²SCAN in supercells of 64 and 216 sites, and from r²SCAN's structure in HSE06 and in PBEsol in 64, each at that method's own lattice constants, with its spin held. Since one k-point can distort a defect in the small supercell, r²SCAN relaxed it there with 4 symmetric ones, and the force that one alone then leaves was taken out of the other two methods' relaxations. Its distances and stretching constants are given for the large supercell in r²SCAN, and for the small one in the other two. ", "In each of those, force constants were calculated for the guest and its first neighbours, and for any far-moved or spin-bearing atoms and their neighbours, by moves of ±0.02 Å, with symmetry used for equivalent atoms. In r²SCAN's small supercell that was done for the nearest 17 atoms, out to about the second neighbours, and every method takes the outer ones' part from there. HSE06 and PBEsol take the change from the small supercell to the large one from r²SCAN. Further out, to about 11 Å, the change in the force constants comes from the defect's strain and the pure crystal's third-order constants.", "Each phonon's rate of scattering is the T-matrix's, which holds to all orders for one defect in an endless crystal (after Mingo and others, 2010). It's averaged over the defect's orientations, multiplied by the concentration, and added to the phonon's other rates. A rate that is given for a frequency is a weighted mean over the phonons within about 12% of it, each scaled to it as the fourth power (or within about 20% and as the square, for the pure crystal's). So near a sharp resonance it can be far from the rate at that very frequency. Mass and bonds interfere, so their separate parts don't add up to the whole. A resonance here is a frequency at which one scattering channel's phase shift rises through an odd multiple of π/2, where that channel scatters as strongly as it can. It may be sharp or very broad, and is counted only if the shift goes on by at least 0.1π before it falls back. The shifts are found with the crystal's spectrum smoothed over about 0.2% of its highest frequency, so a resonance that needs a sharper feature of that spectrum, such as a flat band's edge, isn't counted. In 200 tests on coarser grids of frequencies and wavevectors, 96% gave the same result within 3%. In the others the lowest resonance moved by up to 60%, or was found on only one grid.", "The pure crystal was relaxed in each method, at 0 K and with no thermal expansion. HSE06's was relaxed in r²SCAN with the hybrid's change in the forces and stress added, as found in a supercell of 64 atoms.", "Its harmonic force constants come from moving each atom by ±0.02 Å, in r²SCAN in a supercell of 216 atoms. HSE06's and PBEsol's are those, plus the method's own difference from r²SCAN in 64 atoms. Each supercell has one k-point, away from Γ, and a cutoff of 420 eV. The dipoles' long-range part has VASP's Born charges in PBEsol, and the electronic permittivity in r²SCAN from our DFT code. It's multiplied by 1.00 in HSE06 and 0.90 in PBEsol, as fitted to their distant force constants.", "Its third- and fourth-order constants were fitted to the forces in small, randomly shaken supercells, in r²SCAN and in PBEsol. HSE06 has no fit of its own. It takes r²SCAN's, with the third order multiplied by 1.00, the ratio of the two methods' cubic forces in one shaken supercell.", "The conductivity is the lattice's alone, with three-phonon, four-phonon and natural isotope scattering, and is a mean over directions unless one is named. Relaxation times were summed over a mesh of 29,791 wavevectors, except in the three lowest branches, which our own script summed over 6,000 distinct ones that crowd towards Γ. There the three- and four-phonon rates are interpolated, with the three-phonon ones near Γ calculated on meshes two and four times as fine. For longer waves than were calculated, both are taken to fall as the square of the frequency. What the full solution of the Boltzmann equation adds to the relaxation times' result was taken from a mesh of 9,261 wavevectors, and the tunnelling between branches was added."], "known_error": "This method missed our pass mark against measurements at 300 K. For 11 impurities that give few free carriers, r²SCAN's added thermal resistivity is typically off by a factor of 1.6, either way, where the mark was 1.5. The worst three are off by 2.5 to 3, and the conductivity itself typically by 22%. Of 21 pairs of their samples that differ clearly, 15 are in the right order. A twelfth impurity gave no result. The change in the force constants is cut off beyond the nearest atoms, in every method alike. Against r²SCAN's own forces for a frozen sound wave, on ten dopants, that put the bonds' part of the scattering off by about 10% in the middle of the acoustic band, and by a typical factor of 1.5 (2.7 at worst) at the lowest frequencies tested, either way. Against published calculations of 12 defects, r²SCAN's added resistivity is within 40% for nine. For three shallow dopants it's about two to four times smaller than theirs, which we haven't explained."}, "results": {"r²SCAN": {"mean_conductivity_at_300_K_W_per_m_K": {"pure": 107, "1e17 per cm³": 107, "1e18 per cm³": 105, "1e19 per cm³": 90.0, "1e20 per cm³": 47.9, "1e21 per cm³": 15.9}, "defects_per_cm3_that_lower_it_by": {"a tenth": 5.4e+18, "half": 7.5e+19}, "with_1e20_defects_per_cm3": {"fall_at_300_K_percent": 55, "added_thermal_resistivity_at_300_K_m_K_per_kW": 12, "conductivity_at_300_K_with_part_of_the_scattering_W_per_m_K": {"the change of mass alone": 90.9, "the change of the bonds alone": 46.1}, "other_conductivities_W_per_m_K": {"at 200 K": {"pure": 195, "with_defects": 65.4}, "at 400 K": {"pure": 73.8, "with_defects": 38.5}, "at 600 K": {"pure": 44.3, "with_defects": 27.7}, "with boundaries that limit free paths to 20 nm, at 300 K": {"pure": 14.5, "with_defects": 11.2}, "with boundaries that limit free paths to 100 nm, at 300 K": {"pure": 37.5, "with_defects": 21.8}, "with boundaries that limit free paths to 1000 nm, at 300 K": {"pure": 76.3, "with_defects": 33.2}}, "below_which_half_of_the_heat_is_carried_by_relaxation_times_at_300_K": {"frequency_THz": {"pure": 3.4}, "free_path_nm": {"pure": 190}}, "mean_scattering_rates_of_phonons_at_300_K_per_ns": {"1 THz": {"by_the_defects": 0.56, "by_their_mass_alone": 0.018, "by_their_bonds_alone": 0.57, "in_the_pure_crystal": 2.7}, "1.5 THz": {"by_the_defects": 4.1, "by_their_mass_alone": 0.094, "by_their_bonds_alone": 4.6, "in_the_pure_crystal": 5.5}, "2 THz": {"by_the_defects": 24, "by_their_mass_alone": 0.31, "by_their_bonds_alone": 31, "in_the_pure_crystal": 6.9}, "3 THz": {"by_the_defects": 110, "by_their_mass_alone": 1.9, "by_their_bonds_alone": 130, "in_the_pure_crystal": 25}, "4 THz": {"by_the_defects": 64, "by_their_mass_alone": 9.0, "by_their_bonds_alone": 64, "in_the_pure_crystal": 40}, "6 THz": {"by_the_defects": 43, "by_their_mass_alone": 27, "by_their_bonds_alone": 58, "in_the_pure_crystal": 56}}}, "lowest_resonance": "none up to 7.2 THz, below which over 90% of the pure crystal's heat is carried", "the_guest's_neighbours": [{"to": "1 Al", "distance_Å": 2.18, "stretching_constant_eV_per_Å2": 3.9}, {"to": "2 Al", "distance_Å": 2.21, "stretching_constant_eV_per_Å2": 3.4}, {"to": "1 Al", "distance_Å": 2.23, "stretching_constant_eV_per_Å2": 3.1}], "P's_neighbours_in_the_pure_crystal": [{"to": "4 Al", "distance_Å": 2.37, "stretching_constant_eV_per_Å2": 6.3}], "principal_stiffnesses_against_moving_that_atom_alone_eV_per_Å2": {"B": [5.1, 5.4, 10.4], "P in the pure crystal": [12.5, 12.5, 12.5]}}, "HSE06": {"mean_conductivity_at_300_K_W_per_m_K": {"pure": 107, "1e17 per cm³": 106, "1e18 per cm³": 101, "1e19 per cm³": 79.6, "1e20 per cm³": 39.2, "1e21 per cm³": 11.1}, "defects_per_cm3_that_lower_it_by": {"a tenth": 2.2e+18, "half": 4.6e+19}, "with_1e20_defects_per_cm3": {"fall_at_300_K_percent": 63, "added_thermal_resistivity_at_300_K_m_K_per_kW": 16, "conductivity_at_300_K_with_part_of_the_scattering_W_per_m_K": {"the change of mass alone": 91.0, "the change of the bonds alone": 37.0}, "other_conductivities_W_per_m_K": {"at 200 K": {"pure": 194, "with_defects": 50.8}, "at 400 K": {"pure": 73.2, "with_defects": 32.1}, "at 600 K": {"pure": 44.3, "with_defects": 23.6}, "with boundaries that limit free paths to 20 nm, at 300 K": {"pure": 14.3, "with_defects": 10.8}, "with boundaries that limit free paths to 100 nm, at 300 K": {"pure": 36.7, "with_defects": 20.3}, "with boundaries that limit free paths to 1000 nm, at 300 K": {"pure": 75.0, "with_defects": 28.5}}, "below_which_half_of_the_heat_is_carried_by_relaxation_times_at_300_K": {"frequency_THz": {"pure": 3.2}, "free_path_nm": {"pure": 220}}, "mean_scattering_rates_of_phonons_at_300_K_per_ns": {"1 THz": {"by_the_defects": 3.3, "by_their_mass_alone": 0.018, "by_their_bonds_alone": 4.1, "in_the_pure_crystal": 2.7}, "1.5 THz": {"by_the_defects": 60, "by_their_mass_alone": 0.095, "by_their_bonds_alone": 160, "in_the_pure_crystal": 5.5}, "2 THz": {"by_the_defects": 270, "by_their_mass_alone": 0.32, "by_their_bonds_alone": 150, "in_the_pure_crystal": 6.8}, "3 THz": {"by_the_defects": 110, "by_their_mass_alone": 2.0, "by_their_bonds_alone": 110, "in_the_pure_crystal": 24}, "4 THz": {"by_the_defects": 66, "by_their_mass_alone": 9.3, "by_their_bonds_alone": 64, "in_the_pure_crystal": 42}, "6 THz": {"by_the_defects": 43, "by_their_mass_alone": 29, "by_their_bonds_alone": 73, "in_the_pure_crystal": 55}}}, "lowest_resonance": {"frequency_THz": 1.9}, "the_guest's_neighbours": [{"to": "1 Al", "distance_Å": 2.19, "stretching_constant_eV_per_Å2": 3.8}, {"to": "2 Al", "distance_Å": 2.22, "stretching_constant_eV_per_Å2": 3.1}, {"to": "1 Al", "distance_Å": 2.27, "stretching_constant_eV_per_Å2": 1.5}], "P's_neighbours_in_the_pure_crystal": [{"to": "4 Al", "distance_Å": 2.37, "stretching_constant_eV_per_Å2": 6.5}], "principal_stiffnesses_against_moving_that_atom_alone_eV_per_Å2": {"B": [3.3, 4.3, 11.4], "P in the pure crystal": [12.7, 12.7, 12.7]}}, "PBEsol": {"mean_conductivity_at_300_K_W_per_m_K": {"pure": 84.3, "1e17 per cm³": 83.9, "1e18 per cm³": 81.3, "1e19 per cm³": 67.1, "1e20 per cm³": 36.3, "1e21 per cm³": 13.2}, "defects_per_cm3_that_lower_it_by": {"a tenth": 3.5e+18, "half": 6.6e+19}, "with_1e20_defects_per_cm3": {"fall_at_300_K_percent": 57, "added_thermal_resistivity_at_300_K_m_K_per_kW": 16, "conductivity_at_300_K_with_part_of_the_scattering_W_per_m_K": {"the change of mass alone": 75.0, "the change of the bonds alone": 37.3}, "other_conductivities_W_per_m_K": {"at 200 K": {"pure": 153, "with_defects": 50.7}, "at 400 K": {"pure": 57.6, "with_defects": 28.8}, "at 600 K": {"pure": 34.6, "with_defects": 20.6}, "with boundaries that limit free paths to 20 nm, at 300 K": {"pure": 12.0, "with_defects": 8.78}, "with boundaries that limit free paths to 100 nm, at 300 K": {"pure": 28.6, "with_defects": 15.7}, "with boundaries that limit free paths to 1000 nm, at 300 K": {"pure": 57.2, "with_defects": 23.5}}, "below_which_half_of_the_heat_is_carried_by_relaxation_times_at_300_K": {"frequency_THz": {"pure": 2.6}, "free_path_nm": {"pure": 310}}, "mean_scattering_rates_of_phonons_at_300_K_per_ns": {"1 THz": {"by_the_defects": 1.3, "by_their_mass_alone": 0.022, "by_their_bonds_alone": 1.3, "in_the_pure_crystal": 3.0}, "1.5 THz": {"by_the_defects": 12, "by_their_mass_alone": 0.12, "by_their_bonds_alone": 13, "in_the_pure_crystal": 6.0}, "2 THz": {"by_the_defects": 94, "by_their_mass_alone": 0.41, "by_their_bonds_alone": 100, "in_the_pure_crystal": 7.8}, "3 THz": {"by_the_defects": 100, "by_their_mass_alone": 3.3, "by_their_bonds_alone": 99, "in_the_pure_crystal": 37}, "4 THz": {"by_the_defects": 87, "by_their_mass_alone": 14, "by_their_bonds_alone": 78, "in_the_pure_crystal": 71}, "6 THz": {"by_the_defects": 79, "by_their_mass_alone": 39, "by_their_bonds_alone": 69, "in_the_pure_crystal": 87}}}, "lowest_resonance": "none up to 6.7 THz, below which over 90% of the pure crystal's heat is carried", "the_guest's_neighbours": [{"to": "1 Al", "distance_Å": 2.14, "stretching_constant_eV_per_Å2": 7.0}, {"to": "1 Al", "distance_Å": 2.15, "stretching_constant_eV_per_Å2": 4.9}, {"to": "2 Al", "distance_Å": 2.19, "stretching_constant_eV_per_Å2": 4.1}], "P's_neighbours_in_the_pure_crystal": [{"to": "4 Al", "distance_Å": 2.37, "stretching_constant_eV_per_Å2": 6.3}], "principal_stiffnesses_against_moving_that_atom_alone_eV_per_Å2": {"B": [7.4, 7.7, 12.5], "P in the pure crystal": [11.8, 11.8, 11.8]}}}, "agreement": "At 300 K, 1e20 of these defects per cm³ lower the mean conductivity by 55% in r²SCAN, 63% in HSE06 and 57% in PBEsol. So the methods roughly agree on the added resistivity, whose largest value is 1.40 times the smallest. Beside that of the P that it replaces, the guest's mean stiffness is 45% lower in r²SCAN, 50% lower in HSE06 and 22% lower in PBEsol. In every method the change of the bonds alone scatters more than that of mass. The lowest resonance is at 1.9 THz in HSE06, but r²SCAN and PBEsol have none in the range that was searched.", "structure": {"host": {"cell_in_Å": {"r²SCAN": {"a": 5.473}, "HSE06": {"a": 5.47}, "PBEsol": {"a": 5.471}}, "sites_in_r²SCAN": [["Al", "4a", 0.0, 0.0, 0.0], ["P", "4c", 0.25, 0.25, 0.25]], "starting_structure": "a measured one from the Crystallography Open Database"}, "the_guest's_place_in_r²SCAN_as_fractions_of_the_cell": [0.255, 0.255, 0.25], "nearby_atoms_in_r²SCAN_in_Å_from_the_guest_with_x_along_a_and_y_in_the_plane_of_a_and_b": [["B", 0.0, 0.0, 0.0], ["Al", 1.2, 1.2, -1.37], ["Al", 1.19, -1.26, 1.36], ["Al", -1.26, 1.19, 1.36], ["Al", -1.26, -1.26, -1.35], ["P", 2.64, 2.64, -0.03], ["P", 2.64, -2.69, 0.02], ["P", -2.69, 2.64, 0.02], ["P", -2.69, -2.69, -0.02], ["P", 2.69, -0.02, 2.74], ["P", -0.02, 2.69, 2.74], ["P", -0.03, 2.7, -2.75], ["P", 2.7, -0.03, -2.75], ["P", -2.73, -0.01, -2.74], ["P", -0.01, -2.73, -2.74], ["P", -0.04, -2.75, 2.75], ["P", -2.75, -0.04, 2.75]]}, "notes": {"on all the methods": ["These values are for this defect alone, spread at random, with no clusters or precipitates. The higher concentrations may be far more than the crystal can dissolve.", "Scattering by the defect's spin, or by its hopping between equivalent distortions, is left out.", "Spin–orbit coupling is left out.", "In r²SCAN, the added resistivity at 1e20 per cm³ changes by 0.14% without the finest mesh of wavevectors, by relaxation times, and by 2% if the second neighbours' own force constants come from the strain alone.", "The pure crystal's own force constants and scattering rates were calculated once beforehand, in 86 core-hours, which the runs below leave out."], "on HSE06": ["The guest is held so loosely that it would move by 0.17 Å (root mean square) along its softest direction at 300 K, against 0.08 Å in the pure crystal. Harmonic force constants describe that poorly, so these values are rough."]}, "run_times": ["r²SCAN relaxation in VASP, 3 runs (64 to 216 atoms): 1,073 to 1,747 s each on 32 vCPUs (AMD EPYC).", "r²SCAN relaxation in VASP (64 atoms): 94 s on 16 vCPUs (AMD EPYC).", "r²SCAN force constants in VASP, 2 runs (64 atoms): 1,284 to 2,085 s each on 16 vCPUs (AMD EPYC).", "the change in the force constants, and the supercell's stability, 4 runs: 2 to 3 s each on 4 vCPUs (AMD EPYC).", "r²SCAN force constants in VASP, 4 runs (216 atoms): 2,406 to 3,781 s each on 32 vCPUs (AMD EPYC).", "the T-matrix, and the Boltzmann equation in phono3py, 3 runs: 280 to 335 s each on 16 vCPUs (Intel Xeon).", "the scattering's phase shifts, for any resonances, 3 runs: 84 to 92 s each on 16 vCPUs (Intel Xeon).", "HSE06 relaxation in VASP (64 atoms): 1,576 s on 16 vCPUs (AMD EPYC).", "HSE06 single point, with the orbitals' phases, in VASP (64 atoms): 404 s on 16 vCPUs (AMD EPYC).", "HSE06 force constants in VASP, 4 runs (64 atoms): 1,090 to 1,246 s each on 16 vCPUs (AMD EPYC).", "PBEsol relaxation in VASP (64 atoms): 280 s on 16 vCPUs (AMD EPYC).", "PBEsol force constants in VASP (64 atoms): 580 s on 16 vCPUs (Intel Xeon)."]}